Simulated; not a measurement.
{"formula": "MnInCl6", "space_group": "C2", "property": "magnetocrystalline anisotropy and orbital moments", "method": {"name": "r²SCAN with spin–orbit coupling, in the projected form, by second variation", "program": "dft", "known_error": "Our tests hardly cover such a crystal, and so don't give its error. r²SCAN has no unique form for spins that can tilt. On 60 random magnets with small cells, in the DFT code but with older PAW data and coarser k-meshes, the spin–orbit part in its multicollinear form, which we trust less, differed from the projected form's by a median of 21%, and had the other sign for 6. In the projected form, second variation came within 10% of self-consistent runs for 56 of the 58 of those that had both."}, "notes": ["These values belong to the calculated collinear order, which may well not be the real one, and another order would have others.", "The anisotropy is for 0 K, and includes the dipolar energy. We haven't tested the orbital moments against measurements.", "An element's sites are numbered as they come in the structure.", "The remaining notes are on the crystal's structure and ground state.", "In our tests on five chlorides and bromides, the gap in r²SCAN with a U was up to 1.5 eV too narrow.", "r²SCAN+U+rVV10 can choose the wrong magnetic order, or give one to a crystal that really has none."], "caution": "Some of these results are doubtful; see the notes after them.", "values": {"anisotropy_constant_MJ_per_m3": 0.0054, "anisotropy_energy_meV_per_magnetic_atom": 0.0067, "hard_axis": "[1 0 −0.86]", "direction_is_clear_of_the_known_error": false, "spin_magnetisation_T": 0.24, "orbital_moments_μB": {"spins along [0.91 0 1]": {"Mn": -0.003}, "spins along b": {"Mn": -0.004}}}, "structure": {"cell": {"a": 6.132, "b": 11.066, "c": 6.087, "beta": 106.92}, "sites": [["Mn", "2a", 0, 0, 0], ["In", "2a", 0, 0.6759, 0], ["Cl", "4c", 0.2267, 0.8387, 0.2452], ["Cl", "4c", 0.2367, 0.0053, 0.7712], ["Cl", "4c", 0.2441, 0.152, 0.2476]], "relaxed_in": "r²SCAN+U+rVV10 (U = 1.7 eV on Mn)", "starting_structure": "a calculated one from the Open Quantum Materials Database"}, "ground_state": {"method": "r²SCAN+U+rVV10", "program": "dft", "energy_above_hull_meV_per_atom": 17, "magnetic_order": "ferromagnetic", "kind_of_order_is_decided_in_this_method": false}, "notes_on_the_results": {"notes": ["These values may be far off, even in sign, since it is an insulator whose Mn has 4 of one spin's d orbitals, and none of the other's, over 80% full.", "Spin–orbit coupling is added to the collinear state by second variation. In r²SCAN the spin moments within atomic spheres are Mn 3.65, Cl2 −0.04 μB. This calculation leaves out the U, so its moments and gap differ from the ground state's. Without spin–orbit coupling, and on a rough k-mesh, the gap is about 0.4 eV.", "The easiest direction comes out as [0.91 0 1]. Spins along b cost 0.0067 meV per magnetic atom more, and along [1 0 −0.86], the hardest, 0.3764. The barrier between the first two is K = 0.0054 MJ/m³, to within about 0.0011 from the k-points and their smearing. K is less than semilocal functionals usually miss by in an insulator, so which direction is easier isn't settled.", "In meV per magnetic atom, the energy along b less that along [0.91 0 1] is made of +0.0082 from spin–orbit coupling in second variation and −0.0015 from the dipolar fields between the atoms (without a sample's shape). Half the change in each element's spin–orbit energy is Mn −0.0006, In +0.0004, Cl +0.0086. That splits what two elements cause together equally between them, and would add up to the first part if second order were exact.", "Orbital moments are means over a site's atoms, projected on orthogonalised (Löwdin) atomic orbitals, in second variation, and positive where parallel to the atom's spin.", "The anisotropy field 2|K|/M would be 0.058 T and the hardness 0.35, but no field, magnetic hardness or energy product is given as a value, since K's sign isn't settled.", "The dipolar part is summed over the spin density of the run without spin–orbit coupling. It leaves out each atom's field on itself, taking an atom to be all the points that lie nearest to it. With touching spheres as the atoms, it would be −0.0017 meV per magnetic atom, in place of −0.0015.", "In its projected form, r²SCAN sees the spin density only along the direction that is being tested, so a tilt of the spins away from that direction has no exchange field.", "The finest k-mesh has 640 points, with a smearing of 0.05 eV. The directions are compared by their free energies at that smearing. The PAW data and the cutoff, of 528 eV, are the defaults of the DFT code.", "The remaining notes are on the crystal's structure and ground state.", "The magnetic order is undecided, since the lowest states are too close to rank with confidence.", "The gap depends on the order: in r²SCAN+U+rVV10 and on the same k-points, another state, with opposed spins and no net moment, has a gap that is 0.13 eV wider."]}, "run_times": {"this_property": ["r²SCAN single point (8 atoms, 80 k-points, spin-polarised): 23 s on 4 vCPUs (Intel Xeon).", "NumPy and SciPy, dipolar sum over the spin density: 6 s on 4 vCPUs (Intel Xeon).", "r²SCAN single point with force-theorem magnetic anisotropy, continued from the converged state (8 atoms, 80 k-points, 640-point k-mesh for the non-self-consistent bands, spin-polarised): 3.9 min on 4 vCPUs (Intel Xeon).", "Together these used 17 vCPU-minutes."]}}